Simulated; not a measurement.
{"formula": "CsY(SeO3)Cl2", "space_group": "P2_1/c", "property": "lattice thermal conductivity", "of": {"temperature_K": 600}, "method": {"name": "the phonons' Boltzmann equation with three-phonon, four-phonon and isotope scattering, and wave-like tunnelling between branches, on forces from r²SCAN+rVV10", "program": "The DFT code, phono3py 4.13 and FourPhonon 1.3, with our own scripts for the force constants", "known_error": "In our tests near 300 K, some in PBEsol, crystals that were too anharmonic for this method or had imaginary modes came out at 0.3 to 4 times the measured value."}, "notes": ["The crystal is taken as perfectly ordered, and any mixing of its elements on one kind of site, as in a solid solution, would usually lower the conductivity, and greatly if their masses differ widely.", "Wavevectors q are in the reciprocal axes of the conventional cell.", "The remaining notes are on the crystal's structure and ground state.", "The gap in r²SCAN+rVV10 is typically 20 to 30% too narrow, by our tests."], "caution": "Some of these results are doubtful; see the notes after them.", "values": {"conductivity_W_per_m_K": null}, "structure": {"cell": {"a": 6.623, "b": 6.933, "c": 17.593, "beta": 102.51}, "sites": [["Cs", "4e", 0.246, 0.2102, 0.0579], ["Y", "4e", 0.1388, 0.67, 0.2576], ["Se", "4e", 0.3611, 0.1785, 0.2948], ["Cl", "4e", 0.1262, 0.6907, 0.1071], ["Cl", "4e", 0.2342, 0.6383, 0.4108], ["O", "4e", 0.178, 0.1555, 0.7524], ["O", "4e", 0.1863, 0.5057, 0.7697], ["O", "4e", 0.4907, 0.6606, 0.2706]], "relaxed_in": "r²SCAN+rVV10", "starting_structure": "a calculated one from the Materials Project"}, "ground_state": {"method": "r²SCAN+rVV10", "program": "dft", "energy_above_hull_meV_per_atom": 3, "magnetic_order": "none"}, "notes_on_the_results": {"notes": ["The conductivity isn't settled, since at 600 K the calculated widths of its phonons are on average 24.5% of their frequencies, counting none as over 100%, and we trust this perturbation theory only up to 8%. Without four-phonon scattering, whose calculated rates are unsure once they are so high, the mean width would be 9.9%. The fitted force constants give no imaginary phonon.", "The solution itself came to 0.42 W/(m K), as a mean over directions. That and the figures below may be far off, and count as no values. In our tests, crystals that were too anharmonic mostly came out at 0.4 to 0.9 times their measured conductivities, but CuI at 4 times. The force constants were fitted to the forces in 70 randomly displaced supercells, with Born charges found by perturbation theory with r²SCAN.", "By direction, the solution came to 0.52 W/(m K) along a, 0.47 along b and 0.29 along c, and its principal values are 0.27, 0.47 and 0.53. The lowest lies 4° from the normal to a and b.", "The heat capacity is 1.59 MJ/(m³ K). In displacements as large as classical thermal motion's, the cubic forces are 24% of the harmonic ones. The strongest bonds set that figure, which says little of a loosely held atom. Over all the modes, most of which carry little heat, the phonons' widths are on average 24.5% of their frequencies, and would be 9.9% without four-phonon scattering. Four-phonon collisions make 47% of the scattering of those that carry the heat.", "Half of the heat is carried by phonons below 174 cm⁻¹, and nine tenths below 691, in a spectrum that reaches 867 and whose widest gap runs from 527 to 669. Half is carried by free paths of over 0.35 nm, in modes that hold 8.1% of the heat capacity. Half is carried by phonons that are faster than 1.4 km/s, and half by those that live longer than 0.26 ps. These medians follow whichever modes still carry the heat, so more scattering can raise them.", "By frequency, in steps of 100 cm⁻¹ from zero, the shares of the heat are 39, 18, 20, 7, 1, 3, 3 and 6%, with 3% above 800. By branch, counted from the lowest at each wavevector, the first 6 carry 6, 5, 5, 1, 5 and 1%, and the other 90 together 76%.", "These are the 8 modes with the largest shares of the heat on this mesh of 147 wavevectors, each with its number of equivalent wavevectors, its frequency, speed and lifetime, and their joint share: branch 5 at q = (0, 0, 1/3), ×2, 19 cm⁻¹, 2.9 km/s, 3.9 ps, 3.9%; branch 2 at q = (0, 0, 1/3), ×2, 9 cm⁻¹, 1.1 km/s, 13 ps, 2.0%; branch 1 at q = (0, 0, 1/3), ×2, 7 cm⁻¹, 1.5 km/s, 7.3 ps, 2.0%; branch 3 at q = (1/7, 0, −1/3), ×2, 17 cm⁻¹, 1.7 km/s, 4.6 ps, 1.7%; branch 2 at q = (0, 1/7, 0), ×2, 14 cm⁻¹, 1.8 km/s, 3.7 ps, 1.5%; branch 3 at q = (0, 1/7, 1/3), ×4, 19 cm⁻¹, 1.7 km/s, 2.2 ps, 1.4%; branch 2 at q = (1/7, 0, 0), ×2, 12 cm⁻¹, 1.8 km/s, 2.6 ps, 1.1%; branch 1 at q = (1/7, 1/7, 0), ×4, 14 cm⁻¹, 1.6 km/s, 1.6 ps, 0.9%. The modes nearest Γ also stand for the longer waves that the mesh misses, so their shares, and those of the lowest frequencies, depend on the mesh. The four-phonon rates are sampled at random, so the lifetime and share of a mode that is scattered mostly that way can be far off.", "It would be 36% higher without four-phonon scattering, the same with one isotope of each element, and the same by relaxation times, which treat every collision as resisting the flow. Tunnelling between modes gives 75% of it, or 0.32 W/(m K), which is left out of the shares of the heat above. In grains of 100 nm, whose walls scatter every phonon, it is 0.42 W/(m K), or 100% as much. That includes 0.32 W/(m K) of tunnelling, which was calculated again with the walls' scattering added to the modes' widths. Of the heat in those grains, tunnelling aside, half is carried below 175 cm⁻¹ and nine tenths below 691, and the lowest three branches carry 16%. With tunnelling, the conductivity within such a grain is 0.52 W/(m K) along a, 0.47 along b and 0.29 along c. Tunnelling isn't calculated again for the mean values without four-phonon scattering and with one isotope of each element, but is held at 0.32 W/(m K).", "By the fitted force constants, the lowest optical mode at Γ is 19 cm⁻¹, moving the atoms mostly along b, with 29% of its kinetic energy on Y, 27% on Se, 16% on O, 15% on Cs and 13% on Cl; and the lowest mode of the waves that double the cell, at q = (0, 0, 1/2), is 10 cm⁻¹, moving the atoms mostly along b, with 30% of its kinetic energy on Cs, 22% on Y, 20% on Se, 17% on Cl and 12% on O. Under 40 cm⁻¹ the fit can be off by tens of cm⁻¹, and can hide a weak instability. A mode can be low because its atoms are heavy, so these shares needn't show which atom is held most loosely.", "At 600 K its phonons are strongly damped. Heat then also shifts their frequencies, which is left out, and can change the value by a third or more.", "A separate calculation of its harmonic spectrum, by frozen waves, found no imaginary mode at its own wavevectors."]}, "run_times": {"this_property": ["Drawing of randomly displaced supercells: 3 s on 4 vCPUs (Intel Xeon).", "r²SCAN+rVV10 single point, 74 runs: from 10 s (96 atoms, 2 k-points) to 68 s (160 atoms, 2 k-points) on 16 vCPUs, summing to 39 min.", "r²SCAN DFPT permittivity and Born charges with their ground state (32 atoms, 12 k-points, further k-points of its own for the field's response): 29 s on 16 vCPUs (Intel Xeon).", "phono3py and FourPhonon, phonon Boltzmann transport with three-phonon scattering and randomly sampled four-phonon processes, after a fit of force constants to given forces (32 atoms, 147 three-phonon q-points): 9.6 min on 16 vCPUs (Intel Xeon).", "Together these used 13 vCPU-hours."]}}